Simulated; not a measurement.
{"series": "On NiCl₂(10-14), one Ni atom takes one OiPr after another", "what_changes": "their number", "about": "These values are gathered from the members' own records, and the series may have further members that aren't given here. A pair of members is compared in the methods that have both. The methods disagree on it if two put it in opposite orders, each by more than any stated margin, and it's otherwise too close to tell if one is within that margin. Signs are counted likewise. A percentage is null where the mean size is within the margin. Agreement between methods doesn't show that they're right.", "quantities": [{"quantity": "the energy to take up the last ligand from its acid, in eV", "methods_and_checks": ["A model of a step in thermal atomic layer etching. Materials and reagents are varied systematically, so this pair needn't be a known or workable etch. Each value is the energy of its equation's right side less the left, so a large positive one is a very unfavourable step. What isn't in square brackets is a gas. Each gas is the one written molecule, though some would condense or form dimers, as those of Al and Ga do strongly. Plane-wave PAW DFT, with no zero-point terms. Learned potentials proposed the structures, r²SCAN+rVV10 converged them, and any other method is a single point on those. RPBE has no dispersion term, so can put a state that dispersion binds, as it does a large adsorbed molecule, far too high. This sort missed our check against the temperatures at which chlorosilanes and TiCl₄ begin to etch fluoride powders, which tests only an order. Over 17 cases, the energy of an atom's whole removal from one flat face in r²SCAN+rVV10 put 28 of 38 like pairs (74%) in the measured order, where the mark was 75% and chance gives 50%. Those cases rest on seven slabs, and no other ligand or sort of surface was tested. With two or more ligands on the atom, one search alone can miss a far lower form. "], "members": [{"member": "1", "note": "[surface] + iPrOH → [Ni with 1 OiPr] + HCl. OiPr is isopropoxide. HSE06-D3(BJ) is less sure here.", "r²SCAN+rVV10": 0.48, "HSE06-D3(BJ)": 0.64, "rev-vdW-DF2": 0.59, "RPBE": 1.36, "ωB97M-V": 0.43}, {"member": "2", "note": "[Ni with 1 OiPr] + iPrOH → [Ni with 2 OiPr] + HCl. OiPr is isopropoxide. HSE06-D3(BJ) is less sure here.", "r²SCAN+rVV10": 0.72, "HSE06-D3(BJ)": 0.8, "rev-vdW-DF2": 0.7, "RPBE": 1.19, "ωB97M-V": 0.63}], "agreement": {"margin": 0.03, "all methods but RPBE": {"on_each_member's_sign": {"agree": 2, "disagree": 0}, "on_each_pair's_order": {"agree": 1, "disagree": 0}}, "all methods": {"on_each_member's_sign": {"agree": 2, "disagree": 0}, "on_each_pair's_order": {"agree": 0, "disagree": 1}}, "HSE06-D3(BJ) against r²SCAN+rVV10": {"on_each_member's_sign": {"agree": 2, "disagree": 0}, "on_each_pair's_order": {"agree": 1, "disagree": 0}, "mean_difference": 0.12, "mean_absolute_difference_as_percent_of_the_mean_size": 20.0, "mean_absolute_difference_in_changes_between_members_as_percent_of_their_mean_size": 33.3}, "rev-vdW-DF2 against r²SCAN+rVV10": {"on_each_member's_sign": {"agree": 2, "disagree": 0}, "on_each_pair's_order": {"agree": 1, "disagree": 0}, "mean_difference": 0.045, "mean_absolute_difference_as_percent_of_the_mean_size": 10.8, "mean_absolute_difference_in_changes_between_members_as_percent_of_their_mean_size": 54.2}, "ωB97M-V against r²SCAN+rVV10": {"on_each_member's_sign": {"agree": 2, "disagree": 0}, "on_each_pair's_order": {"agree": 1, "disagree": 0}, "mean_difference": -0.07, "mean_absolute_difference_as_percent_of_the_mean_size": 11.7, "mean_absolute_difference_in_changes_between_members_as_percent_of_their_mean_size": 16.7}, "RPBE against r²SCAN+rVV10": {"on_each_member's_sign": {"agree": 2, "disagree": 0}, "on_each_pair's_order": {"agree": 0, "disagree": 1}, "mean_difference": 0.675, "mean_absolute_difference_as_percent_of_the_mean_size": 112.5, "mean_absolute_difference_in_changes_between_members_as_percent_of_their_mean_size": 170.8}}}, {"quantity": "the energy for the atom to leave with its ligands, in eV", "methods_and_checks": ["A model of a step in thermal atomic layer etching. Materials and reagents are varied systematically, so this pair needn't be a known or workable etch. Each value is the energy of its equation's right side less the left, so a large positive one is a very unfavourable step. What isn't in square brackets is a gas. Each gas is the one written molecule, though some would condense or form dimers, as those of Al and Ga do strongly. Plane-wave PAW DFT, with no zero-point terms. Learned potentials proposed the structures, r²SCAN+rVV10 converged them, and any other method is a single point on those. RPBE has no dispersion term, so can put a state that dispersion binds, as it does a large adsorbed molecule, far too high. This sort missed our check against the temperatures at which chlorosilanes and TiCl₄ begin to etch fluoride powders, which tests only an order. Over 17 cases, the energy of an atom's whole removal from one flat face in r²SCAN+rVV10 put 28 of 38 like pairs (74%) in the measured order, where the mark was 75% and chance gives 50%. Those cases rest on seven slabs, and no other ligand or sort of surface was tested. With two or more ligands on the atom, one search alone can miss a far lower form. "], "members": [{"member": "1", "note": "[Ni with 1 OiPr] → [vacancy] + NiCl(OiPr). HSE06-D3(BJ) is less sure here.", "r²SCAN+rVV10": 3.51, "HSE06-D3(BJ)": 3.32, "rev-vdW-DF2": 2.56, "RPBE": 0.54, "ωB97M-V": 3.73}, {"member": "2", "note": "[Ni with 2 OiPr] → [vacancy] + Ni(OiPr)₂. HSE06-D3(BJ) is less sure here.", "r²SCAN+rVV10": 3.55, "HSE06-D3(BJ)": 3.35, "rev-vdW-DF2": 2.51, "RPBE": 0.11, "ωB97M-V": 3.92}], "agreement": {"margin": 0.03, "all methods but RPBE": {"on_each_member's_sign": {"agree": 2, "disagree": 0}, "on_each_pair's_order": {"agree": 0, "disagree": 1}}, "all methods": {"on_each_member's_sign": {"agree": 2, "disagree": 0}, "on_each_pair's_order": {"agree": 0, "disagree": 1}}, "HSE06-D3(BJ) against r²SCAN+rVV10": {"on_each_member's_sign": {"agree": 2, "disagree": 0}, "on_each_pair's_order": {"agree": 0, "disagree": 0, "too_close_to_tell": 1}, "mean_difference": -0.195, "mean_absolute_difference_as_percent_of_the_mean_size": 5.5, "mean_absolute_difference_in_changes_between_members_as_percent_of_their_mean_size": 25.0}, "rev-vdW-DF2 against r²SCAN+rVV10": {"on_each_member's_sign": {"agree": 2, "disagree": 0}, "on_each_pair's_order": {"agree": 0, "disagree": 1}, "mean_difference": -0.995, "mean_absolute_difference_as_percent_of_the_mean_size": 28.2, "mean_absolute_difference_in_changes_between_members_as_percent_of_their_mean_size": 225.0}, "ωB97M-V against r²SCAN+rVV10": {"on_each_member's_sign": {"agree": 2, "disagree": 0}, "on_each_pair's_order": {"agree": 1, "disagree": 0}, "mean_difference": 0.295, "mean_absolute_difference_as_percent_of_the_mean_size": 8.4, "mean_absolute_difference_in_changes_between_members_as_percent_of_their_mean_size": 375.0}, "RPBE against r²SCAN+rVV10": {"on_each_member's_sign": {"agree": 2, "disagree": 0}, "on_each_pair's_order": {"agree": 0, "disagree": 1}, "mean_difference": -3.21, "mean_absolute_difference_as_percent_of_the_mean_size": 90.8, "mean_absolute_difference_in_changes_between_members_as_percent_of_their_mean_size": 1175.0}}}, {"quantity": "the energy of the whole removal from this site, in eV", "methods_and_checks": ["A model of a step in thermal atomic layer etching. Materials and reagents are varied systematically, so this pair needn't be a known or workable etch. Each value is the energy of its equation's right side less the left, so a large positive one is a very unfavourable step. What isn't in square brackets is a gas. Each gas is the one written molecule, though some would condense or form dimers, as those of Al and Ga do strongly. Plane-wave PAW DFT, with no zero-point terms. Learned potentials proposed the structures, r²SCAN+rVV10 converged them, and any other method is a single point on those. RPBE has no dispersion term, so can put a state that dispersion binds, as it does a large adsorbed molecule, far too high. This sort missed our check against the temperatures at which chlorosilanes and TiCl₄ begin to etch fluoride powders, which tests only an order. Over 17 cases, the energy of an atom's whole removal from one flat face in r²SCAN+rVV10 put 28 of 38 like pairs (74%) in the measured order, where the mark was 75% and chance gives 50%. Those cases rest on seven slabs, and no other ligand or sort of surface was tested. With two or more ligands on the atom, one search alone can miss a far lower form. "], "members": [{"member": "1", "note": "[surface] + iPrOH → [vacancy] + NiCl(OiPr) + HCl.", "r²SCAN+rVV10": 3.99, "HSE06-D3(BJ)": 3.97, "rev-vdW-DF2": 3.15, "RPBE": 1.9, "ωB97M-V": 4.16}, {"member": "2", "note": "[surface] + 2 iPrOH → [vacancy] + Ni(OiPr)₂ + 2 HCl.", "r²SCAN+rVV10": 4.75, "HSE06-D3(BJ)": 4.79, "rev-vdW-DF2": 3.8, "RPBE": 2.66, "ωB97M-V": 4.98}], "agreement": {"margin": 0.03, "all methods but RPBE": {"on_each_member's_sign": {"agree": 2, "disagree": 0}, "on_each_pair's_order": {"agree": 1, "disagree": 0}}, "all methods": {"on_each_member's_sign": {"agree": 2, "disagree": 0}, "on_each_pair's_order": {"agree": 1, "disagree": 0}}, "HSE06-D3(BJ) against r²SCAN+rVV10": {"on_each_member's_sign": {"agree": 2, "disagree": 0}, "on_each_pair's_order": {"agree": 1, "disagree": 0}, "mean_difference": 0.01, "mean_absolute_difference_as_percent_of_the_mean_size": 0.7, "mean_absolute_difference_in_changes_between_members_as_percent_of_their_mean_size": 7.9}, "rev-vdW-DF2 against r²SCAN+rVV10": {"on_each_member's_sign": {"agree": 2, "disagree": 0}, "on_each_pair's_order": {"agree": 1, "disagree": 0}, "mean_difference": -0.895, "mean_absolute_difference_as_percent_of_the_mean_size": 20.5, "mean_absolute_difference_in_changes_between_members_as_percent_of_their_mean_size": 14.5}, "ωB97M-V against r²SCAN+rVV10": {"on_each_member's_sign": {"agree": 2, "disagree": 0}, "on_each_pair's_order": {"agree": 1, "disagree": 0}, "mean_difference": 0.2, "mean_absolute_difference_as_percent_of_the_mean_size": 4.6, "mean_absolute_difference_in_changes_between_members_as_percent_of_their_mean_size": 7.9}, "RPBE against r²SCAN+rVV10": {"on_each_member's_sign": {"agree": 2, "disagree": 0}, "on_each_pair's_order": {"agree": 1, "disagree": 0}, "mean_difference": -2.09, "mean_absolute_difference_as_percent_of_the_mean_size": 47.8, "mean_absolute_difference_in_changes_between_members_as_percent_of_their_mean_size": 0.0}}}, {"quantity": "the energy of the whole removal from the bulk crystal, in eV", "methods_and_checks": ["A model of a step in thermal atomic layer etching. Materials and reagents are varied systematically, so this pair needn't be a known or workable etch. Each value is the energy of its equation's right side less the left, so a large positive one is a very unfavourable step. What isn't in square brackets is a gas. Each gas is the one written molecule, though some would condense or form dimers, as those of Al and Ga do strongly. Plane-wave PAW DFT, with no zero-point terms. Learned potentials proposed the structures, r²SCAN+rVV10 converged them, and any other method is a single point on those. RPBE has no dispersion term, so can put a state that dispersion binds, as it does a large adsorbed molecule, far too high. This sort missed our check against the temperatures at which chlorosilanes and TiCl₄ begin to etch fluoride powders, which tests only an order. Over 17 cases, the energy of an atom's whole removal from one flat face in r²SCAN+rVV10 put 28 of 38 like pairs (74%) in the measured order, where the mark was 75% and chance gives 50%. Those cases rest on seven slabs, and no other ligand or sort of surface was tested. With two or more ligands on the atom, one search alone can miss a far lower form. "], "members": [{"member": "1", "note": "[Ni's share of the crystal] + iPrOH → NiCl(OiPr) + HCl.", "r²SCAN+rVV10": 3.18, "HSE06-D3(BJ)": 3.23, "rev-vdW-DF2": 2.43, "RPBE": 1.4, "ωB97M-V": 3.31}, {"member": "2", "note": "[Ni's share of the crystal] + 2 iPrOH → Ni(OiPr)₂ + 2 HCl.", "r²SCAN+rVV10": 3.94, "HSE06-D3(BJ)": 4.05, "rev-vdW-DF2": 3.08, "RPBE": 2.16, "ωB97M-V": 4.13}], "agreement": {"margin": 0.03, "all methods but RPBE": {"on_each_member's_sign": {"agree": 2, "disagree": 0}, "on_each_pair's_order": {"agree": 1, "disagree": 0}}, "all methods": {"on_each_member's_sign": {"agree": 2, "disagree": 0}, "on_each_pair's_order": {"agree": 1, "disagree": 0}}, "HSE06-D3(BJ) against r²SCAN+rVV10": {"on_each_member's_sign": {"agree": 2, "disagree": 0}, "on_each_pair's_order": {"agree": 1, "disagree": 0}, "mean_difference": 0.08, "mean_absolute_difference_as_percent_of_the_mean_size": 2.2, "mean_absolute_difference_in_changes_between_members_as_percent_of_their_mean_size": 7.9}, "rev-vdW-DF2 against r²SCAN+rVV10": {"on_each_member's_sign": {"agree": 2, "disagree": 0}, "on_each_pair's_order": {"agree": 1, "disagree": 0}, "mean_difference": -0.805, "mean_absolute_difference_as_percent_of_the_mean_size": 22.6, "mean_absolute_difference_in_changes_between_members_as_percent_of_their_mean_size": 14.5}, "ωB97M-V against r²SCAN+rVV10": {"on_each_member's_sign": {"agree": 2, "disagree": 0}, "on_each_pair's_order": {"agree": 1, "disagree": 0}, "mean_difference": 0.16, "mean_absolute_difference_as_percent_of_the_mean_size": 4.5, "mean_absolute_difference_in_changes_between_members_as_percent_of_their_mean_size": 7.9}, "RPBE against r²SCAN+rVV10": {"on_each_member's_sign": {"agree": 2, "disagree": 0}, "on_each_pair's_order": {"agree": 1, "disagree": 0}, "mean_difference": -1.78, "mean_absolute_difference_as_percent_of_the_mean_size": 50.0, "mean_absolute_difference_in_changes_between_members_as_percent_of_their_mean_size": 0.0}}}]}